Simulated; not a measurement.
{"formula": "CeMgInBr6", "space_group": "P-31c", "property": "magnetic ordering temperature, exchange couplings and magnons", "method": {"name": "r²SCAN+U (U = 1 eV on Ce) fit to collinear orders' energies, with a classical Monte Carlo", "program": "The DFT code and UppASD 6.0.2", "known_error": "Our tests had too few crystals with such spins to give its error."}, "notes": ["These values belong to the calculated collinear order, which may well not be the real one, and another order would have others.", "The couplings are from the energies of collinear orders, with the relaxed crystal held. 9 runs were made, in cells of up to 36 atoms. The k-meshes have 8 to 32 points.", "The remaining notes are on the crystal's structure and ground state.", "In our tests on UO₂, CeO₂ and CeF₃, the gap in r²SCAN+U was about 1 to 3 eV too narrow (against the measured gaps in Chen and Kaltsoyannis, J. Phys. Chem. C 126, 11426, 2022; Lukens et al., Chemical Science, 2023; and Itoh et al., Journal of Luminescence, 2009).", "r²SCAN+U can choose the wrong magnetic order, or give one to a crystal that really has none."], "caution": "Some of these results are doubtful; see the notes after them.", "values": {"curie_temperature_K": null}, "structure": {"cell": {"a": 7.287, "c": 14.1}, "sites": [["Ce", "2c", "1/3", "2/3", 0.25], ["Mg", "2d", "2/3", "1/3", 0.25], ["In", "2b", 0, 0, 0], ["Br", "12i", 0.024, 0.3787, 0.6371]], "relaxed_in": "r²SCAN+U (U = 1 eV on Ce)", "starting_structure": "a calculated one from the Alexandria database"}, "ground_state": {"method": "r²SCAN+U", "program": "dft", "energy_above_hull_meV_per_atom": 42, "magnetic_order": "ferromagnetic", "kind_of_order_is_decided_in_this_method": false}, "notes_on_the_results": {"notes": ["The fit is too poor for any of the figures below to be given as a value. Such a misfit comes from couplings of more than two spins, from orbitals that are filled differently in different orders, or from longer couplings than could be fitted.", "They are fitted to E = −Σ J e·e over pairs of unit vectors, so a positive J favours parallel spins. There are 2 couplings, out to 8.2 Å, which take in those of longer bonds. Of the couplings, 1 is too small to tell from none, and taken as none. The fit misses the energies by 0.00 meV per spin, where those energies span 0.01 meV per spin. The spins are Ce 1.0 μB, by the orders' net moments. Spin–orbit coupling is left out, and the functional describes the f moments of Ce badly, so what follows may be far from the truth.", "No coupling reaches 0.01 meV, so its spins are as good as free, and there are no values.", "The remaining notes are on the crystal's structure and ground state.", "The magnetic order is undecided, since the lowest states are too close to rank with confidence. The spins lie 7.3 Å or more apart and hardly couple, so they would be paramagnetic at all but the lowest temperatures."]}, "run_times": {"this_property": ["r²SCAN+U single point, 2 runs (18 atoms, 32 k-points, spin-polarised): 70 to 86 s each on 4 vCPUs (Intel Xeon).", "r²SCAN+U single point, 7 runs (36 atoms, spin-polarised): from 38 s (8 k-points) to 4.3 min (12 k-points) on 16 vCPUs (Intel Xeon), summing to 10 min.", "Together these used 3.0 vCPU-hours."]}}